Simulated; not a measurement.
{"material": "amorphous SiO₂/largely crystalline HfO₂ with an oxide layer of 50% Ba and 50% Dy", "family": "dipole layers between amorphous silica and largely crystalline hafnia", "design": {"dopant": "Dy", "codopant": "Ba", "share": 50}, "added_cations_1e14_per_cm2": {"Ba": 3.63, "Dy": 3.63}, "method": "Learned potentials made this structure. NEP89 quenched the two films, and PET-MAD relaxed them, and then, with every mass set to 25 u, melted the middle of the stack at 5000 K, held it at 3200 K for 4.5 ps, cooled it to 1400 K in 9 ps and then to 100 K, and relaxed it. r²SCAN in our DFT code at 500 eV (PAW, Γ point, dipole correction) then relaxed it for up to 12 steps, towards 0.12 eV/Å. Atoms tagged 0 stayed where the potentials put them, and those tagged 2 moved as one body. The undoped stacks' and crystalline oxides' values were calculated beforehand in our DFT code, with the same PAW files. A threshold shift is the vacuum step of a blank, which is the same stack with a layer of HfO₂, less this stack's. The learned potential is poor for open 4f shells, so it melted Y in place of Dy, and only the DFT relaxation tells the two apart. There Dy is trivalent, with its 4f electrons held in the core, so their levels are left out of the gap.", "check_against_measurements": "This method missed its check: for six elements, differences between mean shifts were 0.32 V off, where 0.25 was allowed and predicting no change gives 0.44. That supports a large change's direction, and not its size. The other quantities are unchecked. No measured shift was compared for Ba. Measured with Dy alone, in other stacks: about −0.25 V from a 1 nm cap, of which an unknown share reached the interface (Van Elshocht et al., Journal of Vacuum Science and Technology B 27, 209, 2009).", "limits": "There is no silicon channel, gate metal or fixed charge, and the layer was put at the interface by hand. The potentials have no explicit long-range electrostatics. PET-MAD's energies favour large dipoles more than r²SCAN's do, so it probably exaggerates differences between layers. The slab's free faces can set its gap. The melt's height is fixed by an assumed volume for each oxide, which the added thickness mostly repeats.", "note": "This is one small glass. Its step scatters from glass to glass by 0.6 to 1.2 V, depending on the layer, so only the mean of many is a prediction. A state's shares are as our DFT code divides it among the atoms, and another division would give other shares.", "caution": "Some of these results are doubtful; see the notes after them.", "zero_of_the_shifts": "The blank only adds HfO₂ to HfO₂, which should shift nothing, yet its vacuum step lies 0.26 ± 0.05 V from that of the stack with no layer, for an unknown cause. So the zero of these shifts is unsure by about that much, and those from the blank were mostly more negative than the measured ones.", "threshold_shift_of_all_cells_V": {"mean": -0.98, "standard_error": 0.08, "cells": 128, "mean_from_the_stack_with_no_layer": -0.715}, "r2SCAN": {"vacuum_step_hafnia_less_silica_eV": -0.527, "slab_gap_eV": 3.893, "highest_filled_state_shares": {"Si": 0.01, "O": 0.94, "Hf": 0.02, "Dy": 0.02, "Ba": 0.0}, "lowest_empty_state_shares": {"Si": 0.03, "O": 0.52, "Hf": 0.06, "Dy": 0.26, "Ba": 0.12}, "threshold_shift_V": -1.405, "largest_force_left_eV_per_angstrom": 0.046, "dopants": {"Ba": {"effective_coordination_number": 6.84, "oxygen_bond_angstrom": 2.772, "share_of_its_oxygens_on_Si": 0.52, "share_of_its_oxygens_on_Hf": 0.57}, "Dy": {"effective_coordination_number": 5.81, "oxygen_bond_angstrom": 2.293, "share_of_its_oxygens_on_Si": 0.48, "share_of_its_oxygens_on_Hf": 0.57}}, "Si_O_Si_bridges": 42, "oxygens_on_one_Si": 12, "O_O_bonds": 0}, "structure_from_the_learned_potentials": {"cell_angstrom": [10.5, 10.5, 29.0], "elements": "Si O O O O Si Si O O O Si O Si O O Si Si O Si Si O O O O O O O Si O O Si O O O O O O O Si O Si Si O O Si O Si O O O O Si O O O O Si O O O Si O O Si O O Si O O Si Si Si O Hf Hf O O O O O O O O Hf O Hf O O O O O Hf O Hf O Hf O O O O O Hf Hf O O Hf Hf O O O O O Hf Hf O O O O Hf Hf O O O O Hf Hf O O O O Hf Hf O O Hf Hf O Hf Hf O O O Hf O O Dy O O Ba O O Ba O O Dy Ba O Dy O Dy Ba O", "tags": "000001011011011100101010101100101100001101100101011011011110000110100100221222121111112221212121122121112212111222111122122112111222222112212211111111111111111111", "positions_angstrom": [[2.89, 8.423, 5.675], [7.888, 6.806, 6.023], [8.286, 2.009, 7.001], [9.665, 8.575, 5.527], [4.387, 8.602, 5.099], [7.186, 9.8, 13.271], [6.776, 9.222, 8.556], [4.102, 3.128, 9.834], [0.683, 4.544, 12.849], [8.072, 8.752, 7.692], [1.585, 10.233, 15.531], [10.401, 5.938, 10.55], [1.938, 3.24, 6.742], [7.428, 10.41, 9.472], [5.884, 4.056, 12.153], [9.221, 5.118, 9.763], [1.843, 8.073, 8.216], [3.144, 2.26, 6.262], [7.059, 5.208, 12.192], [1.388, 6.0, 6.217], [6.461, 2.053, 10.328], [4.971, 0.527, 5.51], [1.827, 9.442, 12.131], [1.742, 9.541, 5.318], [9.826, 3.644, 9.496], [8.966, 5.626, 8.211], [8.017, 5.016, 10.841], [5.254, 3.442, 13.514], [0.643, 9.047, 7.675], [0.4, 2.81, 6.438], [10.323, 2.172, 9.844], [2.182, 4.626, 5.979], [4.013, 7.932, 11.439], [4.203, 2.214, 13.382], [7.006, 9.18, 5.265], [5.868, 2.868, 5.954], [1.496, 6.551, 7.748], [10.315, 5.756, 5.919], [2.421, 8.196, 11.331], [6.108, 8.278, 9.74], [8.16, 8.385, 6.098], [7.624, 0.979, 10.68], [7.406, 0.491, 12.188], [10.125, 0.452, 6.047], [8.85, 5.644, 6.588], [1.386, 2.285, 10.45], [0.329, 9.528, 6.137], [2.04, 8.193, 9.777], [4.987, 1.571, 8.013], [8.608, 9.07, 13.585], [1.655, 6.941, 12.142], [9.874, 1.693, 7.019], [9.197, 1.494, 10.79], [6.18, 6.511, 11.728], [2.157, 7.042, 5.239], [4.565, 4.623, 14.457], [5.644, 7.923, 11.26], [2.269, 4.747, 10.719], [7.682, 5.295, 13.67], [5.635, 9.435, 7.429], [4.702, 1.822, 6.421], [6.578, 3.609, 8.315], [3.113, 8.473, 7.292], [1.067, 5.448, 11.612], [1.122, 0.535, 16.854], [1.97, 3.516, 8.327], [2.5, 3.424, 9.83], [10.328, 1.296, 8.504], [8.047, 4.34, 6.124], [5.523, 2.627, 9.153], [7.188, 3.207, 6.846], [5.518, 9.542, 5.816], [3.568, 2.112, 22.073], [0.068, 0.641, 23.466], [3.66, 4.614, 16.441], [7.064, 2.111, 22.077], [5.313, 4.599, 23.843], [5.319, 7.04, 23.894], [7.209, 8.734, 18.098], [5.32, 9.848, 23.839], [5.3, 3.485, 20.259], [2.277, 5.984, 15.923], [8.778, 8.818, 20.25], [3.589, 9.978, 19.534], [5.25, 0.686, 19.963], [0.127, 4.751, 19.724], [0.065, 4.639, 21.886], [0.062, 7.363, 22.08], [0.073, 9.89, 21.882], [0.182, 3.21, 18.248], [1.82, 9.845, 23.837], [5.347, 7.202, 18.252], [3.565, 4.64, 21.887], [3.417, 4.887, 19.845], [0.066, 2.114, 22.08], [7.058, 4.94, 19.84], [1.797, 0.698, 19.504], [3.566, 7.36, 22.083], [8.814, 4.599, 23.841], [8.778, 3.466, 20.162], [7.07, 7.358, 22.074], [1.952, 2.086, 17.952], [8.851, 7.363, 18.714], [3.622, 5.978, 18.104], [1.82, 1.787, 23.889], [3.569, 0.641, 23.464], [5.299, 2.261, 18.604], [8.812, 7.043, 23.901], [5.176, 3.005, 16.597], [8.644, 2.933, 16.387], [6.994, 1.072, 18.173], [3.572, 9.885, 21.882], [7.066, 5.893, 23.47], [8.814, 3.229, 22.368], [5.304, 6.008, 19.908], [3.757, 8.605, 18.001], [2.242, 3.115, 16.104], [9.325, 0.687, 19.009], [7.065, 0.643, 23.468], [8.816, 8.479, 22.365], [5.395, 8.694, 20.085], [1.814, 4.595, 23.842], [8.82, 9.852, 23.833], [6.436, 2.747, 14.396], [8.675, 2.48, 18.34], [1.815, 8.476, 22.365], [1.91, 8.75, 20.173], [1.802, 3.527, 20.289], [6.95, 3.657, 18.294], [5.314, 1.792, 23.896], [5.315, 3.231, 22.368], [5.319, 8.477, 22.367], [1.81, 7.038, 23.895], [7.066, 9.889, 21.885], [0.061, 5.891, 23.471], [6.963, 10.014, 19.665], [3.81, 0.961, 17.873], [1.817, 3.229, 22.366], [3.563, 5.891, 23.473], [1.701, 6.008, 19.738], [8.814, 1.792, 23.895], [7.067, 4.636, 21.886], [0.212, 9.921, 19.753], [8.89, 6.008, 20.179], [3.468, 3.506, 18.348], [4.917, 1.208, 15.303], [5.371, 6.196, 16.394], [7.253, 6.221, 18.209], [1.782, 2.008, 13.137], [6.513, 10.258, 14.671], [1.311, 8.595, 15.484], [8.742, 10.359, 16.273], [10.406, 8.663, 18.18], [6.073, 8.891, 12.486], [0.242, 8.73, 13.478], [4.074, 7.468, 14.555], [10.249, 6.003, 17.934], [6.878, 4.295, 15.86], [0.448, 0.179, 14.389], [1.762, 7.283, 17.816], [0.102, 4.546, 15.569], [3.081, 0.03, 15.005]]}, "structure_after_r2SCAN": {"cell_angstrom": [10.5, 10.5, 29.0], "elements": "Si O O O O Si Si O O O Si O Si O O Si Si O Si Si O O O O O O O Si O O Si O O O O O O O Si O Si Si O O Si O Si O O O O Si O O O O Si O O O Si O O Si O O Si O O Si Si Si O Hf Hf O O O O O O O O Hf O Hf O O O O O Hf O Hf O Hf O O O O O Hf Hf O O Hf Hf O O O O O Hf Hf O O O O Hf Hf O O O O Hf Hf O O O O Hf Hf O O Hf Hf O Hf Hf O O O Hf O O Dy O O Ba O O Ba O O Dy Ba O Dy O Dy Ba O", "tags": "000001011011011100101010101100101100001101100101011011011110000110100100221222121111112221212121122121112212111222111122122112111222222112212211111111111111111111", "positions_angstrom": [[2.89, 8.423, 5.675], [7.888, 6.806, 6.023], [8.286, 2.009, 7.001], [9.665, 8.575, 5.527], [4.387, 8.602, 5.099], [7.195, 9.743, 13.186], [6.776, 9.222, 8.556], [4.113, 3.126, 9.818], [0.657, 4.57, 12.735], [8.072, 8.752, 7.692], [1.635, 10.35, 15.412], [10.458, 5.981, 10.461], [1.938, 3.24, 6.742], [7.461, 10.369, 9.483], [5.961, 3.981, 11.885], [9.293, 5.122, 9.716], [1.843, 8.073, 8.216], [3.144, 2.26, 6.262], [7.064, 5.176, 12.012], [1.388, 6.0, 6.217], [6.463, 1.991, 10.286], [4.971, 0.527, 5.51], [1.864, 9.468, 12.098], [1.742, 9.541, 5.318], [9.895, 3.649, 9.464], [8.966, 5.626, 8.211], [8.061, 5.034, 10.722], [5.318, 3.366, 13.236], [0.643, 9.047, 7.675], [0.4, 2.81, 6.438], [10.351, 2.174, 9.844], [2.182, 4.626, 5.979], [4.021, 7.946, 11.398], [4.259, 2.154, 13.129], [7.006, 9.18, 5.265], [5.868, 2.868, 5.954], [1.496, 6.551, 7.748], [10.315, 5.756, 5.919], [2.437, 8.214, 11.308], [6.085, 8.24, 9.663], [8.16, 8.385, 6.098], [7.648, 0.967, 10.665], [7.427, 0.474, 12.164], [10.125, 0.452, 6.047], [8.85, 5.644, 6.588], [1.412, 2.284, 10.443], [0.329, 9.528, 6.137], [2.043, 8.22, 9.762], [4.987, 1.571, 8.013], [8.633, 9.063, 13.527], [1.663, 6.964, 12.094], [9.874, 1.693, 7.019], [9.204, 1.515, 10.775], [6.135, 6.438, 11.578], [2.157, 7.042, 5.239], [4.674, 4.593, 14.128], [5.636, 7.868, 11.17], [2.307, 4.77, 10.674], [7.72, 5.27, 13.467], [5.635, 9.435, 7.429], [4.702, 1.822, 6.421], [6.578, 3.609, 8.315], [3.113, 8.473, 7.292], [1.098, 5.488, 11.537], [1.225, 0.711, 16.709], [1.97, 3.516, 8.327], [2.517, 3.422, 9.821], [10.328, 1.296, 8.504], [8.047, 4.34, 6.124], [5.53, 2.625, 9.151], [7.188, 3.207, 6.846], [5.518, 9.542, 5.816], [3.802, 2.24, 21.639], [0.301, 0.77, 23.032], [3.854, 4.791, 16.058], [7.297, 2.24, 21.643], [5.546, 4.727, 23.408], [5.552, 7.168, 23.459], [7.46, 8.929, 17.69], [5.553, 9.977, 23.405], [5.55, 3.654, 19.851], [2.457, 6.146, 15.596], [9.004, 8.938, 19.848], [3.832, 10.131, 19.107], [5.481, 0.84, 19.566], [0.314, 4.928, 19.323], [0.298, 4.768, 21.451], [0.296, 7.491, 21.646], [0.307, 10.019, 21.447], [0.33, 3.396, 17.847], [2.054, 9.974, 23.402], [5.566, 7.359, 17.87], [3.799, 4.768, 21.453], [3.646, 5.089, 19.447], [0.299, 2.242, 21.645], [7.286, 5.109, 19.43], [2.041, 0.873, 19.211], [3.8, 7.489, 21.649], [9.047, 4.727, 23.407], [8.994, 3.629, 19.759], [7.304, 7.487, 21.64], [2.153, 2.342, 17.749], [9.058, 7.546, 18.317], [3.823, 6.214, 17.753], [2.054, 1.916, 23.455], [3.802, 0.77, 23.03], [5.518, 2.435, 18.23], [9.046, 7.172, 23.466], [5.349, 3.133, 16.267], [8.833, 2.971, 15.998], [7.171, 1.236, 17.746], [3.806, 10.014, 21.448], [7.3, 6.021, 23.036], [9.048, 3.357, 21.934], [5.533, 6.168, 19.523], [4.025, 8.811, 17.502], [2.415, 3.24, 15.81], [9.388, 0.825, 18.789], [7.299, 0.772, 23.034], [9.049, 8.607, 21.931], [5.618, 8.842, 19.64], [2.047, 4.724, 23.407], [9.054, 9.98, 23.399], [6.518, 2.68, 14.098], [8.868, 2.613, 17.968], [2.049, 8.605, 21.931], [2.143, 8.878, 19.668], [2.018, 3.62, 19.795], [7.191, 3.819, 17.883], [5.547, 1.92, 23.461], [5.549, 3.36, 21.934], [5.553, 8.605, 21.932], [2.043, 7.166, 23.461], [7.3, 10.017, 21.45], [0.295, 6.02, 23.037], [7.222, 10.198, 19.257], [3.993, 1.148, 17.506], [2.05, 3.358, 21.931], [3.797, 6.019, 23.038], [1.904, 6.146, 19.392], [9.048, 1.92, 23.461], [7.301, 4.765, 21.452], [0.437, 10.11, 19.328], [9.104, 6.169, 19.774], [3.716, 3.715, 17.976], [4.952, 1.264, 15.142], [5.542, 6.281, 16.013], [7.458, 6.405, 17.808], [1.818, 2.14, 13.151], [6.428, 10.165, 14.548], [1.438, 8.702, 15.37], [8.766, 10.564, 15.93], [10.585, 8.855, 17.786], [6.144, 8.817, 12.367], [0.298, 8.756, 13.43], [4.174, 7.918, 14.479], [10.475, 6.188, 17.565], [7.045, 4.324, 15.466], [0.466, 0.221, 14.274], [1.953, 7.47, 17.509], [0.264, 4.702, 15.363], [3.1, 0.136, 14.809]]}, "notes_on_the_results": {"known_limit": "Where our DFT code holds a lanthanide's 4f shell in the core, it uses pslibrary's PAW files with an added f projector. That projector was set by agreement with VASP, so a repeat in VASP isn't wholly independent. "}, "run_times": ["melt and quench of 2 cells with the learned potential PET-MAD, 64 runs (162 atoms): 2,044 to 5,319 s each on 4 vCPUs (AMD EPYC, Intel Xeon).", "r²SCAN relaxation in our DFT code, 128 runs (162 atoms): 120 to 1,355 s each on 16 vCPUs (AMD EPYC, Intel Xeon).", "HSE06 single point in our DFT code, 4 runs (162 atoms): 487 to 841 s each on 16 vCPUs (AMD EPYC)."]}